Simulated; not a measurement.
{"formula": "LaPd2SnP", "space_group": "P4/nmm", "property": "orbital make-up of the electronic states", "method": {"name": "r²SCAN, with Löwdin's projections of the states", "program": "our DFT code", "known_error": "In our tests on 61 crystals, our DFT code and VASP agreed within 0.05 eV on a centre and 1 point on a share nine times in ten, but another choice of orbitals often changes a share by 10 to 60% of itself, and typically moves a centre by 0.1 eV, or by 0.3 for an early metal's d and 0.7 for a metal's p."}, "notes": ["Our DFT code projects the states on free atoms' orbitals, made orthogonal by Löwdin's method, and our own script averages over energy, so counts and shares are approximate.", "A shell's centre is the mean energy of the middle 80% of its filled states, over all its element's atoms, and its marks are the means around their 10% and 90% points. Its count includes its share of the bonds, so a formally empty shell has one too.", "Energies are from the Fermi level, and states are counted down to −12 eV, or −17 for La 5d, Sn 5s, Sn 5p and P 3p. A shell may have gaps between its marks, so its centre is a mean and needn't be a level. Weight in a distant band can pull a mark far out, and the centre too.", "Densities of states are of both spins, and are converged to about 5%, except beside narrow peaks and in dips. Those at the Fermi level are averaged over about 0.1 eV, so beside a steep edge they take in its tail.", "The rest of the states lies in shells that aren't named, such as most elements' outer s, or in no orbital, as between the atoms. Most metals' empty p shells aren't projected on, so their neighbours' counts and shares take in part of that weight.", "The d shell of La is wide enough to take in part of the neighbours' states, so its weight in the filled states and at the Fermi level can be too high.", "The f shell of La is empty in the free atom, so its count is mixed in from other states, and its weight in the filled states and at the Fermi level depends much on the projection.", "These states are calculated without spin–orbit coupling, which would split Sn 5p."], "structure": {"origin_choice": 2, "cell": {"a": 4.287, "c": 10.894}, "sites": [["La", "2c", 0.25, 0.25, 0.2194], ["Pd", "2a", 0.75, 0.25, 0], ["Pd", "2c", 0.25, 0.25, 0.6575], ["Sn", "2b", 0.75, 0.25, 0.5], ["P", "2c", 0.25, 0.25, 0.8752]], "relaxed_in": "r²SCAN", "starting_structure": "a calculated one from the Open Quantum Materials Database"}, "values": {"filled_shells": {"La 5d": {"electrons_per_atom": 2.1, "centre_eV": -2.55, "lower_mark_eV": null, "upper_mark_eV": -0.4}, "La 4f": {"electrons_per_atom": 0.2, "centre_eV": -2.04, "lower_mark_eV": -5.1, "upper_mark_eV": -0.2}, "Pd 4d": {"electrons_per_atom": 9.2, "centre_eV": -3.46, "lower_mark_eV": -5.2, "upper_mark_eV": -1.6}, "Sn 5s": {"electrons_per_atom": 1.4, "centre_eV": -7.74, "lower_mark_eV": -10.4, "upper_mark_eV": -1.9}, "Sn 5p": {"electrons_per_atom": 2.7, "centre_eV": -3.45, "lower_mark_eV": null, "upper_mark_eV": -0.8}, "P 3p": {"electrons_per_atom": 3.7, "centre_eV": -3.73, "lower_mark_eV": -5.6, "upper_mark_eV": -0.6}}, "states_at_the_fermi_level_per_eV_per_atom": 0.38, "mean_states_per_eV_per_atom_in_ranges_from_the_fermi_level": {"−1.5 to 0 eV": 0.63, "−0.3 to 0 eV": 0.5, "0 to 0.3 eV": 0.34, "0 to 1.5 eV": 0.28}, "shares_at_the_fermi_level_percent": {"Pd 4d": 28, "P 3p": 23, "La 5d": 21, "Sn 5p": 14, "La 4f": 4, "Sn 5s": 3, "the rest": 7}, "states_at_the_fermi_level_per_eV_per_atom_of_its_element": {"La 5d": 0.4, "La 4f": 0.081, "Pd 4d": 0.26, "Sn 5s": 0.052, "Sn 5p": 0.26, "P 3p": 0.45}}, "ground_state": {"method": "r²SCAN", "program": "our DFT code", "energy_above_hull_meV_per_atom": 60, "magnetic_order": "none"}, "notes_on_the_results": {"notes": ["Part of La 5d lies far down, among the s bands, which pull its lower mark down to −7.6 eV, so that isn't given as a value.", "Part of Sn 5p lies far down, among the s bands, which pull its lower mark down to −7.7 eV, so that isn't given as a value.", "Within 1.5 eV of the Fermi level the density of states, per eV and atom and averaged over about 0.1 eV, is highest (0.80) at −0.65 eV. Within 1.5 eV of the Fermi level it is lowest (0.15) at the upper end of that range."]}, "run_times": {"this_property": ["Our DFT code, r²SCAN single point with density of states (10 atoms, 256 k-points, 1,350-point k-mesh for the density of states): 20 s on 16 vCPUs (AMD EPYC)."]}}